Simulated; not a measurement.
{"formula": "CeCu2Al3", "space_group": "P6/mmm", "property": "plasma frequency and Fermi velocity", "method": {"name": "r²SCAN", "program": "The DFT code and BoltzTraP2 26.3.1", "known_error": "In our tests on 28 metals, its plasma frequencies missed the measured ones by 13% in the median and were mostly too high, most of all in the magnets Fe and FeSn, at 1.7 and 2.6 times the measured."}, "notes": ["BoltzTraP2 interpolated the bands from 1492 irreducible k-points. The sums over the Fermi surface are at 300 K, without spin–orbit coupling. The plasma frequency is Drude's, unscreened. All electrons are taken to have one mean free path λ, which isn't calculated. Correlations that make electrons heavier are left out.", "These are the figures of the magnetic order that is given, and can change much with that order.", "Where Ce's 4f states lie at the Fermi level, their correlation can make the real velocity and plasma frequency far lower.", "The remaining notes are on the crystal's structure and ground state.", "r²SCAN leaves the 4f electron of trivalent Ce at the Fermi level, which can make an insulator a metal. A partly filled 4f shell has several states in r²SCAN, and a calculation can end in one that is up to 0.1 eV per atom above the lowest.", "r²SCAN can give a metal moments that are too large, or that the real one lacks, and can choose the wrong order."], "caution": "The crystal's structure or ground state is in some doubt; see the notes after the results.", "structure": {"cell": {"a": 5.403, "c": 4.076}, "sites": [["Ce", "1a", 0, 0, 0], ["Cu", "2c", "1/3", "2/3", 0], ["Al", "3g", 0.5, 0, 0.5]], "relaxed_in": "r²SCAN", "starting_structure": "a calculated one from the Open Quantum Materials Database"}, "values": {"plasma_frequency_eV": 3.94, "rms_fermi_velocity_1e5_m_per_s": 5.28, "resistivity_times_mean_free_path_1e-16_ohm_m2": 18.1, "lowest_plasma_frequency_eV": 3.62, "highest_plasma_frequency_eV": 4.09, "resistivity_times_mean_free_path_along_best_axis_1e-16_ohm_m2": 16.5, "resistivity_times_mean_free_path_along_worst_axis_1e-16_ohm_m2": 22.9, "spin_polarisation_of_current_percent": -27}, "ground_state": {"method": "r²SCAN", "program": "dft", "energy_above_hull_meV_per_atom": 0, "magnetic_order": "ferromagnetic", "kind_of_order_is_decided_in_this_method": false}, "notes_on_the_results": {"notes": ["The plasma frequency is 4.09 eV in the ab plane and 3.62 along c, with a root mean square of 3.94.", "The resistivity times λ is 16.5 × 10⁻¹⁶ Ω m² in the ab plane and 22.9 along c, with a harmonic mean of 18.1.", "The mean plasma frequency is 2.38 eV for the majority spin and 3.14 eV for the minority spin, which add in squares. In these sums the two spins have 0.22 and 0.14 states per eV and atom, with root-mean-square velocities of 4.11 and 6.68 × 10⁵ m/s. With one relaxation time, the current's spin polarisation is 27%, in favour of the minority spin.", "The remaining notes are on the crystal's structure and ground state.", "The magnetic order is undecided, since the lowest states are too close to rank with confidence."]}, "run_times": {"this_property": ["r²SCAN single point with band energies, 6 runs (6 atoms, 864 k-points, spin-polarised): from 32 s (bands at 320 k-points) to 56 s (bands at 201 k-points) on 16 vCPUs (AMD EPYC), summing to 4.4 min.", "BoltzTraP2, band interpolation and Boltzmann transport, 3 runs (6 atoms, 11 bands): from 12 s (528 irreducible k-points) to 20 s (1,492 irreducible k-points) on 4 vCPUs (Intel Xeon), summing to 45 s.", "Together these used 74 vCPU-minutes."]}}